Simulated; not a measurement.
{"formula": "Hg2(AsO4)F", "space_group": "C2/c", "property": "relaxed structure and formation energy", "method": {"name": "r²SCAN", "program": "our DFT code", "known_error": "On oxides and halides in our tests, it missed measured formation enthalpies by 0.07 eV per atom and volumes by 1% on average. Its competing phases and elements may have used any of our builds. Put on one zero, their energies agreed within 0.13 meV per atom in nine of ten, but about one magnetic run in fifty ended in another state."}, "notes": ["A learned potential took the relaxation's first steps, and DFT finished it. No distortion of lower symmetry was looked for, except any that an order of spins or orbitals brings, so the crystal may be unstable against one.", "The values with spin–orbit coupling rest on a further run, with no atom moved. All the others leave it out. In our tests on six compounds, our DFT code and VASP differed by 0.01 eV per atom on average in the coupling's effect on the formation energy.", "The hull is built from a list of measured and predicted phases of these elements, in the same method. Most of those were relaxed by a learned potential and then loosely by DFT, which in a few left the potential's cell as it was.", "A label such as Hg1 counts that element's sites, in the structure's order.", "Our list of phases has no other structure of this formula, so none was compared.", "The gap in r²SCAN is typically 20 to 30% too narrow, by our tests."], "values": {"formation_energy_eV_per_atom": -1.081, "energy_above_hull_meV_per_atom": 0, "cohesive_energy_eV_per_atom": 3.09, "band_gap_eV": 1.13, "gap_is_direct": false, "least_direct_gap_eV": 1.47, "density_g_per_cm3": 7.54, "volume_Å3_per_atom": 15.4, "magnetic_order": "none", "formation_energy_with_spin_orbit_eV_per_atom": -1.07, "band_gap_with_spin_orbit_eV": 1.08, "least_direct_gap_with_spin_orbit_eV": 1.42, "dimensions_of_bonding": 3, "is_polar": false, "nearest_neighbours_Å": {"As–O": 1.69, "Hg–O": 2.13, "Hg–F": 2.42}, "neighbours": {"Hg1 and Hg2": "4 O (2 at 2.13 to 2.19 and 2 at 2.47 to 2.60 Å) and 2 F at 2.42 to 2.47 Å", "As": "4 O (3 at 1.69 and 1 at 1.70 Å) [AsO₄ tetrahedron, angles 104 to 112°]", "O1, O2, O3 and O4": "1 As at 1.69 to 1.70 Å and 2 Hg (1 at 2.13 to 2.19 and 1 at 2.47 to 2.60 Å)", "F": "4 Hg (1 at 2.42, 2 at 2.46 and 1 at 2.47 Å)"}, "shortest_distances_of_other_pairs_Å": {"Hg–Hg": 3.7}, "lowest_mixture_of_other_formulas": [{"formula": "Hg3(AsO4)2", "space_group": "P2_1/c", "share_of_atoms": 0.812, "formation_energy_eV_per_atom": -0.946, "structure_is_from": "the Materials Project"}, {"formula": "HgF2", "space_group": "Fm-3m", "share_of_atoms": 0.188, "formation_energy_eV_per_atom": -1.614, "structure_is_from": "the Materials Project"}], "energy_above_that_mixture_meV_per_atom": -9}, "structure": {"cell": {"a": 14.915, "b": 6.748, "c": 11.815, "beta": 124.04}, "sites": [["Hg", "8f", 0.0527, 0.2473, 0.4868], ["Hg", "8f", 0.1518, 0.3871, 0.8414], ["As", "8f", 0.1777, 0.1076, 0.3053], ["O", "8f", 0.0852, 0.0593, 0.1381], ["O", "8f", 0.1358, 0.2995, 0.3575], ["O", "8f", 0.1878, 0.0847, 0.904], ["O", "8f", 0.2034, 0.3414, 0.6752], ["F", "8f", 0.0124, 0.4147, 0.8913]], "relaxed_in": "r²SCAN", "before_relaxation": {"source": "a guess, made by putting other elements into another crystal's structure, and relaxing or resizing it with learned potentials", "space_group": "C2/c", "cell": {"a": 14.853, "b": 6.828, "c": 11.592, "beta": 123.44}, "sites": [["Hg", "8f", 0.0528, 0.2449, 0.4877], ["Hg", "8f", 0.1524, 0.3905, 0.842], ["As", "8f", 0.1781, 0.1045, 0.3069], ["O", "8f", 0.0838, 0.0539, 0.1385], ["O", "8f", 0.1359, 0.2951, 0.3598], ["O", "8f", 0.192, 0.0872, 0.9085], ["O", "8f", 0.2048, 0.3394, 0.6784], ["F", "8f", 0.0113, 0.4182, 0.89]]}}, "notes_on_the_results": {"notes": ["Through its 4 O and 2 F, each Hg shares edges with 4 Hg, and corners with 2 Hg (Hg–F–Hg 115 to 141°) and 4 As. Through its 4 O, As shares corners with 8 Hg.", "The formation energy is relative to solid Hg, black As (not its usual form), O₂ molecules and F₂ molecules.", "The relaxed crystal is itself among the listed phases, one built by analogy with a form of Cd₂AsO₄F.", "No moments survive from a start with parallel spins.", "The band gap is indirect, from the zone-boundary point k = (0.5, 0.5, 0) to Γ. The least direct gap lies at Γ. Here k is in the reciprocal axes of the conventional cell."]}, "run_times": {"relaxation_and_ground_state": ["The learned potential PET-MAD, first guess at the structure, which DFT may not use (32 atoms): 11 s on 4 vCPUs (Intel Xeon).", "Our DFT code, r²SCAN single point (32 atoms, 24 k-points, spin-polarised): 20 s on 16 vCPUs (Intel Xeon).", "Our DFT code, r²SCAN single point (32 atoms, 12 k-points): 24 s on 4 vCPUs (Intel Xeon).", "Our DFT code, r²SCAN relaxation, 2 runs (32 atoms): 12 s (72 k-points, 2 steps) and 54 s (24 k-points, 8 steps) on 16 vCPUs.", "Our DFT code, r²SCAN single point with band energies, 2 runs (32 atoms, 24 k-points): 14 s (bands at 64 k-points) and 19 s (bands at 27 k-points) on 16 vCPUs (AMD EPYC).", "Our DFT code, r²SCAN+SOC single point with band energies (32 atoms, 12 k-points, bands at 12 k-points): 61 s on 16 vCPUs (Intel Xeon).", "Together these used 50 vCPU-minutes."]}}